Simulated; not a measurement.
{"formula": "Nb2Au", "space_group": "P4/nmm", "property": "Bader charges", "method": {"name": "r²SCAN, with Bader's analysis of the density", "program": "our DFT code", "known_error": "In our tests on over 100 crystals, our DFT code's and VASP's mean charges of an element differed by 0.01 e in the median, and by about 0.3 e at most, in perchlorates, where our DFT code's match a calculation with all the electrons."}, "notes": ["Sites are numbered by element in the order of the structure's list, and are given only where an element's atoms differ by 0.05 e or more.", "A Bader charge is not an oxidation state: in a salt it's usually smaller, and in an alloy it also counts how the atoms share the space.", "Our own script averages the atoms' charges, and gives any maximum of the density on a bond between two like atoms of a non-metal or metalloid to those atoms.", "Electrons between the atoms, as in an electride, count as an atom's unless the density has a maximum there.", "The values leave out spin–orbit coupling."], "values": {"mean_charges_e": {"Nb": 0.41, "Au": -0.83}, "charges_of_unlike_sites_e": {"Nb1": 0.16, "Nb2": 0.67}, "mean_basin_volumes_Å3": {"Nb": 16.8, "Au": 19.8}}, "structure": {"origin_choice": 2, "cell": {"a": 3.375, "c": 9.38}, "sites": [["Nb", "2c", 0.25, 0.25, 0.0845], ["Nb", "2c", 0.25, 0.25, 0.7434], ["Au", "2c", 0.25, 0.25, 0.4159]], "relaxed_in": "r²SCAN", "starting_structure": "a calculated one, made by putting other elements into a structure from the Materials Project or the Crystallography Open Database and relaxing it with the learned potential PET-OMat"}, "ground_state": {"method": "r²SCAN", "program": "our DFT code", "energy_above_hull_meV_per_atom": 31, "magnetic_order": "none"}, "notes_on_the_results": {"notes": ["The remaining notes are on the crystal's structure and ground state.", "Another structure of this formula, one from Alexandria in space group Fmmm, lies 22 meV per atom below the crystal."]}, "run_times": {"this_property": ["Our DFT code, r²SCAN single point with Bader charges (6 atoms, 864 k-points): 12 s on 4 vCPUs (AMD EPYC)."]}}